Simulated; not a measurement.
{"formula": "ZrCoRhIn", "space_group": "F-43m", "property": "Bader charges", "method": {"name": "r²SCAN, with Bader's analysis of the density", "program": "our DFT code", "known_error": "In our tests on over 100 crystals, our DFT code's and VASP's mean charges of an element differed by 0.01 e in the median, and by about 0.3 e at most, in perchlorates, where our DFT code's match a calculation with all the electrons."}, "notes": ["A Bader charge is not an oxidation state: in a salt it's usually smaller, and in an alloy it also counts how the atoms share the space.", "Our own script averages the atoms' charges, and gives any maximum of the density on a bond between two like atoms of a non-metal or metalloid to those atoms.", "Electrons between the atoms, as in an electride, count as an atom's unless the density has a maximum there.", "The remaining notes are on the crystal's structure and ground state.", "r²SCAN can give a metal moments that are too large, or that the real one lacks, and can choose the wrong order."], "structure": {"cell": {"a": 6.399}, "sites": [["Zr", "4a", 0, 0, 0], ["Co", "4c", 0.25, 0.25, 0.25], ["Rh", "4d", 0.75, 0.75, 0.75], ["In", "4b", 0.5, 0.5, 0.5]], "relaxed_in": "r²SCAN", "starting_structure": "a calculated one from the Open Quantum Materials Database"}, "values": {"mean_charges_e": {"Zr": 1.58, "Co": -0.44, "Rh": -1.33, "In": 0.18}, "mean_basin_volumes_Å3": {"Zr": 13.3, "Co": 15.0, "Rh": 20.3, "In": 16.9}}, "ground_state": {"method": "r²SCAN", "program": "our DFT code", "energy_above_hull_meV_per_atom": 0, "magnetic_order": "antiferromagnetic"}, "run_times": {"this_property": ["Our DFT code, r²SCAN single point with Bader charges (8 atoms, 640 k-points, spin-polarised): 79 s on 4 vCPUs (AMD EPYC)."]}}